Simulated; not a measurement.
{"material": "I4/mcm Ir₃Si(101) on P6/mmm SrPd₅(0001)", "family": "joints between two conductors", "design": {"substrate": "SrPd5", "film": "Ir3Si", "fit": 1}, "method": "One abrupt interface between two stoichiometric slabs in vacuum, at 0 K, with the film strained to the substrate. Indices are on the axes of each space group's standard setting. Each crystal was relaxed beforehand in r²SCAN+rVV10 in VASP. The learned potential PET-MAD ranked its faces and endings, and with D3 chose the arrangement, and but for magnetic metals and some other magnets set the film's thinning and inner displacements and each slab's far face, which DFT holds as they are. r²SCAN+rVV10 in our DFT code (PAW, 480 eV, dipole correction) relaxed up to 6 Å on each side of the interface, and the same atoms of each slab alone, for up to three pairs of endings. The values are those of the pair with the highest work of separation less the cost of its two cuts, which is the potential's less what the bare slabs gain in DFT.", "check_against_measurements": {"summary": "The works were compared with published values for 30 pairs. The 6 pairs of solid elements, whose values rest on estimated surface energies, were 0.27 J/m² off (root mean square), but the 24 of a metal on a carbide, nitride or boride, mostly measured as liquid drops and then raised by 28% (the median by which the solid metals' calculated surface energies exceed their liquids' measured surface tensions), were 1.3 J/m² too high on average, and their differences hardly beat predicting none (1.15 against 1.26 J/m²). The work functions of 41 faces, nearly all of elements, were 0.31 eV off, and 0.11 eV too low on average. Works between other compounds, and the distance, are unchecked. About a fifth of the library was added after this comparison: most of its magnets, ordered alloys and semimetals, every crystal of over 24 atoms, and those with Pr, Nd or a noble gas.", "properties": {"work of separation": {"bar": "missed, with an error in a change of 1.18 J/m², against a bar of 0.45 and 1.44 for predicting no change", "least_change_taken_as_resolved": "1.45 J/m²"}, "contact potential": {"bar": "missed, with an error in a change of 0.41 eV, against a bar of 0.30 and 0.82 for predicting no change", "least_change_taken_as_resolved": "0.45 eV"}}}, "warnings": ["Nothing tests how far the two crystals would react in time, or whether this interface could be grown. Other faces, endings or oxygen contents can give very different values."], "substrate": {"formula": "SrPd5", "space_group": "P6/mmm", "lattice_lengths_A": [5.387, 5.387, 4.39], "face": "(0001)", "cells_in_the_ending": 1, "outer_planes_before_relaxing": "Pd₃, SrPd₂ at 2.2 Å", "on_the_relaxed_bare_face": "each element's outermost atom lies at a depth of 0.0 Å for Pd and 2.0 Å for Sr", "bare_work_function_eV": 5.1}, "film": {"formula": "Ir3Si", "space_group": "I4/mcm", "lattice_lengths_A": [5.228, 5.228, 7.962], "face": "(101)", "cells_in_the_ending": 1, "outer_planes_before_relaxing": "Ir₂Si, Ir at 0.6 Å, Ir₂Si at 2.4 Å, Ir at 2.8 Å", "on_the_relaxed_bare_face": "each element's outermost atom lies at a depth of 0.0 Å for Ir and 0.1 Å for Si", "note": "The lattice lengths are the unstrained crystal's, and the bare levels the strained film's.", "bare_work_function_eV": 5.14}, "fit": "1 cell of Ir₃Si(101) on 1 of SrPd₅(0001), with [1-1-1] along [11-20], in 25.1 Å² and 42 atoms; the film is strained by +3.1% and −2.0% in the plane and +0.0% along its normal", "values": {"work_of_separation_J_per_m2": 3.88, "shortest_distance_across_A": 2.46, "contact_potential_eV": 0.04}, "standard_errors": {}, "definitions": {"work_of_separation_J_per_m2": "The energy to part the interface into two relaxed slabs, with the film still strained.", "shortest_distance_across_A": "The shortest distance between an atom of the substrate and one of the film.", "contact_potential_eV": "The film's work function less the substrate's, on the bare faces that join."}, "search": ["the learned potential PET-MAD, with D3's dispersion, relaxed 32 placings of 2 pairs of endings, and has a work of separation of 4.21 J/m² for this one", "SrPd₅ ends, before relaxing and in one cell of its face, in Pd₃, SrPd₂ at 2.2 Å", "Ir₃Si ends, before relaxing and in one cell of its face, in Ir₂Si, Ir at 0.6 Å, Ir₂Si at 2.4 Å, Ir at 2.8 Å"], "other_endings": ["in the same DFT with SrPd₅ ending in SrPd₂, Pd₃ at 2.2 Å, which ranks 0.24 J/m² behind: contact potential +1.24 eV and work of separation 3.63 J/m², with a bare work function of 3.91 eV for SrPd₅ and Si–Pd nearest across (its joined cell's furthest atom, of Sr, moved 0.46 Å)"], "bonding": "shortest distance across 2.46 Å (Si–Pd, the film's atom first); contacts within 1.17 times their covalent radii and 0.7 Å of both atoms' shortest: Si–Pd 8.0 per nm² at 2.46–2.52 Å, Ir–Pd 27.8 per nm² at 2.62–2.85 Å", "structure": {"cell_A": [[5.387, 0.0, 0.0], [-2.694, 4.666, 0.0], [0.0, 0.0, 38.4]], "symbols": "Sr Pd Pd Pd Pd Pd Sr Pd Pd Pd Pd Pd Sr Pd Pd Pd Pd Pd Ir Ir Si Ir Ir Ir Si Ir Ir Ir Si Ir Ir Ir Si Ir Ir Ir Si Ir Ir Ir Si Ir", "substrate_atoms": 18, "positions_from_the_learned_potential_A": [[-0.0, 0.0, 7.47], [0.0, 3.12, 7.17], [2.69, 1.56, 7.17], [-1.35, 2.33, 9.38], [2.69, 0.0, 9.38], [1.35, 2.33, 9.38], [5.39, 0.0, 11.63], [0.0, 3.11, 11.55], [2.69, 1.56, 11.55], [-1.34, 2.33, 13.74], [2.7, 0.0, 13.76], [1.35, 2.33, 13.73], [-2.68, 4.66, 15.83], [0.02, 3.06, 15.93], [2.66, 1.61, 15.93], [3.88, 2.54, 18.13], [0.29, 4.66, 17.98], [1.19, 2.08, 18.21], [1.97, 2.52, 31.23], [-0.66, 3.02, 31.06], [0.83, 0.45, 31.15], [3.81, 0.45, 30.92], [2.91, 3.83, 29.16], [1.97, 1.25, 28.92], [0.53, 3.74, 29.04], [-0.73, 1.69, 28.69], [-0.87, 3.93, 27.05], [1.8, 4.4, 26.74], [3.22, 1.92, 26.75], [0.85, 1.82, 26.51], [2.64, 0.55, 24.84], [-1.01, 2.65, 24.59], [0.26, 0.46, 24.6], [1.67, 3.11, 24.32], [4.19, 0.65, 22.66], [1.5, 1.1, 22.41], [0.24, 3.3, 22.36], [3.24, 3.18, 22.15], [-0.33, 1.89, 20.47], [1.42, 3.99, 20.29], [2.65, 1.86, 20.17], [-1.29, 4.5, 20.03]], "relaxed_positions_A": [[-0.0, 0.0, 7.47], [0.0, 3.12, 7.17], [2.69, 1.56, 7.17], [-1.35, 2.33, 9.38], [2.69, 0.0, 9.38], [1.35, 2.33, 9.38], [5.39, 0.0, 11.63], [0.0, 3.11, 11.55], [2.69, 1.56, 11.55], [-1.34, 2.34, 13.74], [2.7, 0.01, 13.76], [1.35, 2.35, 13.72], [-2.67, 4.67, 15.82], [0.03, 3.04, 15.95], [2.65, 1.64, 15.94], [3.87, 2.59, 18.14], [0.33, 4.67, 17.99], [1.17, 2.05, 18.25], [1.96, 2.5, 31.27], [-0.68, 3.01, 31.1], [0.82, 0.44, 31.19], [3.79, 0.44, 30.96], [2.9, 3.81, 29.2], [1.95, 1.24, 28.96], [0.52, 3.72, 29.08], [-0.75, 1.68, 28.73], [-0.88, 3.91, 27.09], [1.79, 4.38, 26.78], [3.21, 1.9, 26.79], [0.83, 1.81, 26.55], [2.62, 0.53, 24.88], [-1.01, 2.65, 24.63], [0.25, 0.46, 24.63], [1.68, 3.11, 24.35], [4.19, 0.64, 22.7], [1.51, 1.1, 22.43], [0.27, 3.27, 22.4], [3.28, 3.2, 22.19], [-0.35, 1.9, 20.51], [1.42, 4.0, 20.31], [2.63, 1.88, 20.23], [-1.28, 4.52, 20.05]], "largest_force_eV_per_A": 0.017}, "run_times": ["structure search with the learned potential PET-MAD and D3 (42 atoms): 120 s on 16 vCPUs (Intel Xeon).", "r²SCAN+rVV10 relaxation of a slab in our DFT code, 5 runs (18 to 42 atoms): 23 to 201 s each on 16 vCPUs (AMD EPYC, Intel Xeon).", "r²SCAN+rVV10 single point of a slab in our DFT code, 5 runs (18 to 42 atoms): 20 to 202 s each on 16 vCPUs (AMD EPYC, Intel Xeon)."]}